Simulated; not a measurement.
{"formula": "Ce6TaO12", "space_group": "R-3", "property": "Bader charges", "method": {"name": "r²SCAN+U (U = 1 eV on Ce), with Bader's analysis of the density", "program": "our DFT code", "known_error": "In our tests on over 100 crystals, our DFT code's and VASP's mean charges of an element differed by 0.01 e in the median, and by about 0.3 e at most, in perchlorates, where our DFT code's match a calculation with all the electrons."}, "notes": ["A Bader charge is not an oxidation state: in a salt it's usually smaller, and in an alloy it also counts how the atoms share the space.", "Our own script averages the atoms' charges, and gives any maximum of the density on a bond between two like atoms of a non-metal or metalloid to those atoms.", "Electrons between the atoms, as in an electride, count as an atom's unless the density has a maximum there.", "The values leave out spin–orbit coupling.", "The remaining notes are on the crystal's structure and ground state.", "r²SCAN+U can choose the wrong magnetic order, or give one to a crystal that really has none."], "caution": "The crystal's structure or ground state is in some doubt; see the notes after the results.", "values": {"mean_charges_e": {"Ce": 2.19, "Ta": 3.01, "O": -1.35}, "mean_basin_volumes_Å3": {"Ce": 17.5, "Ta": 9.4, "O": 14.6}}, "structure": {"cell": {"a": 10.168, "c": 9.719}, "sites": [["Ce", "18f", 0.0483, 0.2567, 0.6525], ["Ta", "3a", 0, 0, 0], ["O", "18f", 0.0355, 0.2251, 0.402], ["O", "18f", 0.0398, 0.1855, 0.8916]], "relaxed_in": "r²SCAN+U (U = 1 eV on Ce)", "starting_structure": "a calculated one from the Alexandria database"}, "ground_state": {"method": "r²SCAN+U", "program": "our DFT code", "energy_above_hull_meV_per_atom": 0, "magnetic_order": "ferromagnetic", "kind_of_order_is_decided_in_this_method": false}, "notes_on_the_results": {"notes": ["The remaining notes are on the crystal's structure and ground state.", "One compound that might be among its lowest competing phases, Ce₁₆O₂₇ (from the Materials Project, space group P1, with 86 atoms in its primitive cell), went uncalculated, so the energy above the hull may be too low.", "The magnetic order is undecided, since the lowest states are too close to rank with confidence.", "The ground state's Fermi level lies less than 0.1 eV below a gap of about 1.3 eV, with 1 hole between them for every 19 atoms.", "The crystal comes out as a metal with its U, which suits insulators: a U favours moments, and an order of charges or orbitals that would open a gap can be missed."]}, "run_times": {"this_property": ["Our DFT code, r²SCAN+U single point with Bader charges (19 atoms, 320 k-points, spin-polarised): 70 s on 16 vCPUs (AMD EPYC)."]}}